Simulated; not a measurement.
{"formula": "Cu2CdGeSe2S2", "space_group": "C2", "property": "surface energy and band edges", "of": {"face": "(1 1 -1)", "terminations": ["CdGeSeS, with CuS at 1.84 Å beneath it as cut", "Se, with Cu at 0.08 Å beneath it as cut"]}, "method": {"name": "r²SCAN on a slab", "program": "dft"}, "notes": ["The cut breaks 2.3 Cd–S (2.56 Å), 2.3 Cu–S (2.28 Å), 2.3 Cu–Se (2.44 Å) and 2.3 Ge–Se (2.39 Å) bonds per nm², for the two new faces together.", "The slab's two sides differ, so its energy and stress are their means, and any pair of numbers is in the order of the terminations.", "The slab is bare and stoichiometric. A learned potential (PET-OMat) chose its cut.", "The remaining notes are on the crystal's structure and ground state.", "r²SCAN puts Cu's and Ag's filled d levels too high, so such a compound's gap is typically 0.6 to 1.1 eV too narrow, and can close."], "caution": "Some of these results are doubtful; see the notes after them.", "structure": {"cell": {"a": 12.092, "b": 5.626, "c": 5.64, "beta": 117.02}, "sites": [["Cu", "4c", 0.2505, 0, 0.2798], ["Cd", "2a", 0, 0.4955, 0], ["Ge", "2b", 0, 0.015, 0.5], ["Se", "4c", 0.1381, 0.7775, 0.8663], ["S", "4c", 0.1313, 0.2344, 0.4021]], "relaxed_in": "r²SCAN", "starting_structure": "a calculated one from the Open Quantum Materials Database", "slab": {"atoms": 40, "thickness_A": 19.9, "surface_cell": {"a": 6.67, "b": 6.73, "gamma": 107.0}}}, "values": {"mean_surface_energy_J_per_m2": null, "ionisation_energy_eV": null, "electron_affinity_eV": null}, "ground_state": {"method": "r²SCAN", "program": "dft", "energy_above_hull_meV_per_atom": 12, "magnetic_order": "none"}, "notes_on_the_results": {"notes": ["As cut, the slab has an electric field inside, from a polar cut or from charge that passes between its sides, and it wasn't relaxed. Another termination of this face needn't have one. Such a field tilts a slab's levels, and makes its energy depend on its thickness. So its figures are unreliable, and none is given as a value."], "on_the_method": {"known_error": "None applies, since it gives no value."}}, "run_times": {"this_property": ["The learned potential PET-OMat, first guess at the structure, which DFT may not use (8 atoms): 8 s on 4 vCPUs (Intel Xeon).", "The learned potential PET-OMat, screening and relaxations of candidate slabs, 4 runs (at most 128 atoms): from 52 s (1 face) to 6.2 min (15 faces) on 16 vCPUs, summing to 9.7 min.", "r²SCAN relaxation in a fixed cell, 8 runs (cell with vacuum): from 40 s (24 atoms, 16 k-points, 5 steps) to 3.7 min (64 atoms, 12 k-points, 6 steps) on 16 vCPUs (AMD EPYC), summing to 17 min.", "r²SCAN single point, 21 runs: from 20 s (16 atoms, 105 k-points) to 5.2 min (64 atoms, 54 k-points, cell with vacuum) on 16 vCPUs (AMD EPYC), summing to 33 min.", "r²SCAN single point, 4 runs: from 23 s (8 atoms, 175 k-points) to 34 s (8 atoms, 180 k-points) on 4 vCPUs (AMD EPYC), summing to 2.0 min.", "r²SCAN single point with band energies, 4 runs (cell with vacuum): from 73 s (32 atoms, 25 k-points, bands at 28 k-points) to 4.0 min (72 atoms, 10 k-points, bands at 18 k-points) on 16 vCPUs (AMD EPYC), summing to 12 min.", "r²SCAN single point with band energies (8 atoms, 5×5×5 k-mesh, bands at 1 k-point): 14 s on 4 vCPUs (AMD EPYC).", "HSE06 single point with band energies (8 atoms, 5×5×5 k-mesh, bands at 2 k-points): 43 s on 16 vCPUs (Intel Xeon 6975P-C).", "HSE06 single point, 2 runs (cell with vacuum): 5.0 min (24 atoms, 9 k-points) and 2.3 h (48 atoms, 6 k-points) on 16 vCPUs (AMD EPYC).", "HSE06 single point, 2 runs (48 atoms, 6 k-points, cell with vacuum): 31 to 36 min each on 32 vCPUs (AMD EPYC).", "Together these used 93 vCPU-hours.", "These runs were for 6 cuts of its faces together."]}}